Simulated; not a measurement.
{"material": "RhSi on In₂AsP(001)", "family": "semiconductors under one contact", "design": {"semiconductor": "In2AsP", "face": "(001)", "contact": "RhSi"}, "name": "RhSi on In₂AsP(001)", "semiconductor": "In2AsP", "semiconductor_face": "(001)", "contact": "RhSi", "contact_structure": "FeSi type", "contact_space_group": "P2_13", "spin": "none, so any magnetic order is left out", "terminating_element": null, "segregated_element": null, "method": "Periodic cells of alternating semiconductor and contact, each with two interfaces and its own orientation of the contact, which takes the strain. The learned potential PET-MAD chose each cell's endings and arrangement. Our DFT code then relaxed all but the semiconductor's middle in r²SCAN (PAW, 480 eV). A barrier joins r²SCAN's Fermi level to the bulk's HSE06 band edges through the electrostatic potential in that middle, with spin–orbit coupling in the valence edge. It and the interface energy are means of the cell's two interfaces. The interface energy is against the bulk semiconductor and the strained contact, whose strain energy is the learned potential's, at the chemical potentials given, which are in the middle of any range that is left free, and against the pure element for any added atoms. That with no reservoir has each cell at the potentials that favour it least, of those that the two crystals allow with the difference between the two mixed elements held as given. A relaxation has settled once its forces are under 0.12 eV/Å and the next step promises under 0.03 eV, or once they are under 0.35 eV/Å and two steps have gained under 0.03 eV.", "check_against_measurements": {"summary": "The calculated electron barriers were compared with 84 published values, for cleanly laid metals and a few silicides on 16 semiconductors, and their difference between two semiconductors under one contact was 0.42 eV off (root mean square), or 0.38 eV without two partly finished cases. Diamond, SiC, GaN and ZnO were then set aside, as their barriers had been 0.6 to 1.2 eV off in separate checks of changing the contact, and on the other eleven it was 0.30 eV off, against 0.58 eV for predicting none, with barriers that were 0.16 eV too low on average, and nearly 0.4 eV on ZnS, ZnTe and CdTe. The difference between two contacts on one III–V crystal was worse than predicting none, and so was that between two nitrides or other such compounds on Si or Ge. On Ge, counting a later comparison, six of the seven contacts that were calculated under 0.35 eV measure 0.49 to 0.60. The ordered alloys, InAs, GaSb, AlSb, AlP, BP, BAs, BeTe, CdSe, the polar faces of CdS, compound contacts on any of these but Si and Ge, hole barriers, interface energies and the effect of changing the face are unchecked.", "properties": {"electron barrier": {"bar": "missed, with an error in a change of 0.42 eV, against a bar of 0.40 and 1.50 for predicting no change, once two partly finished cases are counted", "least_change_taken_as_resolved": "0.45 eV"}}, "failed": {"a barrier's change between two contacts on one III–V crystal": "an error in a change of 0.22 eV, against a bar of 0.40 and 0.17 for predicting no change", "a barrier's change between two nitrides or other such compounds on Si or Ge": "an error in a change of 0.36 eV, against a bar of 0.40 and 0.26 for predicting no change"}}, "notes": ["arsenic's chemical potential is against its layers as r²SCAN relaxed them, which lie much further apart than in grey arsenic", "every interface is clean and at 0 K; the search lets the outer 3 to 4 Å of each crystal mix, which for a reactive metal can take up most or all of the contact, as that may be only 11 Å thick", "the search is short and can miss the lowest arrangement, and the barriers have no image lowering or band bending", "the k-mesh is shifted to leave out the zone's centre, so states at a band's very edge aren't sampled; a negative barrier means that the Fermi level lies in the band, and its size is rough", "VASP supplied the band edges' small steps from the k-mesh to the true extrema, and the spin–orbit shift", "the two mixed elements' chemical potentials differ as the energies of formation of InAs and InP do, or as nearly as the contact allows", "In₂AsP is an ordered crystal, which stands for the alloy with equal parts"], "caution": "Some of these results are doubtful; see the notes after them.", "electron_barrier_eV": -0.01, "hole_barrier_eV": 0.76, "hse06_band_gap_eV": 0.75, "interface_energy_J_per_m2": 1.23, "interface_energy_with_no_reservoir_J_per_m2": 1.4, "values_are": "means over the cells", "cells_without_a_result": 0, "barrier_standard_error_eV": 0.1, "barrier_standard_error_is": "from the 0.14 eV by which such a contact's cells usually scatter", "chemical_potentials_against_the_elements_eV": {"In": -0.37, "As": -0.39, "P": -0.37, "Rh": -0.81, "Si": -0.81}, "cells": [{"contact_face": "(100)", "contact_strains_percent": [1.4, 1.4], "area_angstrom2": 90.2, "formula": "As25In50P26Rh49Si48", "electron_barrier_eV": 0.07, "hole_barrier_eV": 0.68, "interface_energy_J_per_m2": 1.19, "k_mesh": [4, 4, 1], "largest_force_eV_per_angstrom": 0.037, "relaxation_settled": true, "thickest_mixed_layer_angstrom": 0.1, "contact_atoms": 97, "contact_atoms_over_3.6_angstrom_from_the_semiconductors": 68, "structure_from_the_learned_potential": {"lattice_angstrom": [[-8.495, 4.248, 0.0], [-4.247, -8.496, 0.0], [4.303, 0.738, 44.618]], "species": ["Si", "Rh", "Rh", "Si", "Si", "Si", "Rh", "Rh", "Si", "Rh", "Rh", "Si", "Rh", "Rh", "Si", "Si", "Si", "Rh", "Si", "Si", "Rh", "Rh", "Si", "Rh", "P", "Rh", "P", "P", "P", "In", "In", "In", "In", "In", "As", "As", "As", "As", "As", "In", "In", "In", "In", "In", "P", "P", "P", "P", "P", "In", "In", "In", "In", "In", "As", "As", "As", "As", "As", "In", "In", "In", "In", "In", "P", "P", "P", "P", "P", "In", "In", "In", "In", "In", "As", "As", "As", "As", "As", "In", "In", "In", "In", "In", "P", "P", "P", "P", "P", "In", "In", "In", "In", "In", "As", "As", "As", "As", "As", "In", "In", "In", "In", "In", "P", "P", "P", "P", "P", "In", "In", "In", "In", "In", "As", "As", "As", "As", "As", "In", "In", "In", "In", "In", "P", "P", "Rh", "Si", "Rh", "Si", "Si", "Rh", "Rh", "Si", "Si", "Rh", "Si", "Rh", "Si", "Si", "Rh", "Rh", "Rh", "Rh", "Rh", "Si", "Rh", "Si", "Si", "Si", "Si", "Si", "Si", "Si", "Rh", "Rh", "Rh", "Rh", "Rh", "Rh", "Rh", "Rh", "Si", "Si", "Si", "Si", "Si", "Si", "Si", "Si", "Rh", "Rh", "Rh", "Rh", "Rh", "Rh", "Rh", "Rh", "Si", "Si", "Si", "Si", "Si", "Si", "Si", "Si", "Rh", "Rh", "Rh", "Rh", "Rh", "Rh", "Rh", "Rh", "Si", "Si", "Si", "Si"], "cartesian_positions_angstrom": [[-5.345, -4.771, -17.196], [-7.156, -2.92, -17.255], [-2.809, -5.025, -17.205], [-3.241, -0.545, -17.102], [-7.511, 1.624, -17.098], [-9.659, -2.634, -17.108], [-0.639, -0.81, -17.035], [-4.86, 1.328, -17.002], [-5.302, -2.159, -15.866], [-6.935, -0.341, -15.826], [-4.699, -6.685, -15.804], [-7.168, -6.335, -15.751], [-2.522, -2.545, -15.731], [-8.947, -4.556, -15.7], [-9.346, -0.094, -15.606], [-11.397, -4.446, -15.551], [-3.606, -4.629, -14.988], [-6.081, -4.246, -14.949], [-7.839, -2.511, -14.901], [-1.624, -0.529, -14.819], [-10.529, -2.172, -14.799], [-4.21, -0.433, -14.769], [-5.859, 1.555, -14.742], [-8.263, 2.036, -14.615], [-4.269, -2.71, -13.794], [-6.471, -7.055, -13.683], [-8.505, -5.839, -13.554], [-4.093, -6.568, -13.394], [-8.898, -1.975, -13.058], [-8.436, 3.692, -12.322], [-8.406, 0.448, -12.314], [-4.172, 0.002, -12.119], [-4.212, -4.48, -11.809], [-8.635, -4.087, -11.688], [-2.018, -0.044, -10.612], [-6.354, 0.05, -10.622], [-10.464, 0.072, -10.522], [-6.382, -4.246, -10.387], [-10.851, -4.29, -10.413], [-6.367, 2.082, -8.932], [-10.626, -2.075, -8.959], [-6.364, -6.45, -8.949], [-6.364, -2.041, -8.956], [-2.134, -2.106, -8.942], [-8.495, -6.372, -7.501], [-8.495, -2.124, -7.501], [-4.247, -6.372, -7.501], [-4.247, -2.124, -7.501], [-8.495, 2.124, -7.501], [-8.495, -4.248, -6.048], [-8.495, 0.0, -6.048], [-4.247, -4.248, -6.048], [-4.247, 0.0, -6.048], [0.0, 0.0, -6.048], [-10.618, -4.248, -4.501], [-10.618, 0.0, -4.501], [-6.371, -4.248, -4.501], [-6.371, 0.0, -4.501], [-2.124, 0.0, -4.501], [-6.371, 2.124, -2.952], [-10.618, -2.124, -2.952], [-6.371, -6.372, -2.952], [-6.371, -2.124, -2.952], [-2.124, -2.124, -2.952], [-8.495, -6.372, -1.5], [-8.495, -2.124, -1.5], [-4.247, -6.372, -1.5], [-4.247, -2.124, -1.5], [-8.495, 2.124, -1.5], [-8.495, -4.248, -0.047], [-8.495, 0.0, -0.047], [-4.247, -4.248, -0.047], [-4.247, 0.0, -0.047], [0.0, 0.0, -0.047], [-10.618, -4.248, 1.5], [-10.618, 0.0, 1.5], [-6.371, -4.248, 1.5], [-6.371, 0.0, 1.5], [-2.124, 0.0, 1.5], [-6.371, 2.124, 3.048], [-10.618, -2.124, 3.048], [-6.371, -6.372, 3.048], [-6.371, -2.124, 3.048], [-2.124, -2.124, 3.048], [-8.495, -6.372, 4.501], [-8.495, -2.124, 4.501], [-4.247, -6.372, 4.501], [-4.247, -2.124, 4.501], [-8.495, 2.124, 4.501], [-8.495, -4.248, 5.954], [-8.495, 0.0, 5.954], [-4.247, -4.248, 5.954], [-4.247, 0.0, 5.954], [0.0, 0.0, 5.954], [-10.618, -4.248, 7.501], [-10.618, 0.0, 7.501], [-6.371, -4.248, 7.501], [-6.371, 0.0, 7.501], [-2.124, 0.0, 7.501], [-6.388, 2.125, 9.041], [-10.612, -2.126, 9.045], [-6.388, -6.372, 9.035], [-6.36, -2.122, 9.047], [-2.136, -2.122, 9.051], [-4.262, -6.314, 10.475], [-8.504, 2.14, 10.499], [-8.478, -2.192, 10.503], [-4.261, 2.042, 10.502], [-4.251, -2.083, 10.542], [-8.45, -0.032, 11.875], [-4.331, -8.43, 11.891], [-8.452, -4.348, 11.93], [-4.267, -4.21, 11.963], [-4.242, -0.003, 12.071], [-10.66, -4.202, 13.378], [-10.563, 0.037, 13.425], [-6.361, -4.416, 13.561], [-6.427, -0.013, 13.589], [-2.089, 0.036, 13.629], [-7.02, 2.242, 14.868], [-10.491, -2.096, 14.93], [-6.726, -2.245, 14.993], [-1.686, -2.161, 15.063], [-6.074, -6.433, 15.387], [-4.236, -2.516, 16.246], [-8.701, -5.926, 16.263], [-8.528, 2.315, 17.233], [-8.181, -2.139, 17.305], [-6.225, -3.798, 17.362], [-3.715, -4.419, 17.44], [-6.176, 1.843, 17.449], [-4.197, 0.226, 17.491], [-10.615, -1.934, 17.48], [-1.664, -0.122, 17.493], [-11.675, -4.037, 18.046], [-5.009, -6.438, 18.035], [-9.556, 0.194, 18.122], [-8.948, -4.29, 18.201], [-5.316, -1.808, 18.296], [-7.378, -6.125, 18.272], [-2.746, -2.179, 18.309], [-7.063, -0.114, 18.348], [-6.814, 2.559, 19.588], [-4.611, -3.948, 19.678], [-8.915, -1.813, 19.709], [-7.134, -3.632, 19.66], [-2.469, 0.384, 19.714], [-0.79, -1.512, 19.649], [-5.053, 0.632, 19.693], [-2.951, -5.792, 19.71], [-5.66, -6.056, 20.521], [-3.588, -1.835, 20.567], [-9.942, -3.934, 20.495], [-7.887, 0.266, 20.572], [-1.886, -3.683, 20.584], [-3.991, -7.869, 20.516], [-6.158, -1.596, 20.622], [-8.314, -5.822, 20.583], [-6.38, -4.146, 21.946], [-4.262, 0.123, 21.94], [-10.639, -1.981, 21.984], [-8.481, 2.294, 21.933], [-3.85, -4.349, 21.999], [-1.714, -0.087, 21.991], [-8.127, -2.252, 21.996], [-6.011, 2.054, 21.98], [-5.322, -1.922, 22.862], [-7.454, -6.161, 22.841], [-9.556, 0.198, 22.841], [-11.699, -4.04, 22.837], [-4.862, -6.44, 22.893], [-2.729, -2.163, 22.905], [-9.14, -4.306, 22.885], [-6.998, -0.029, 22.893], [-4.657, -3.886, 24.244], [-2.547, 0.412, 24.226], [-8.895, -1.769, 24.248], [-6.798, 2.514, 24.279], [-11.408, -1.539, 24.308], [-9.279, 2.726, 24.297], [-7.16, -3.676, 24.299], [-5.044, 0.624, 24.282], [-5.702, -6.075, 25.179], [-3.641, -1.81, 25.111], [-9.956, -3.963, 25.181], [-7.853, 0.301, 25.145], [-1.882, -3.713, 25.177], [-4.067, -7.934, 25.227], [-6.173, -1.601, 25.187], [-8.292, -5.79, 25.205], [-6.346, -4.159, 26.588], [-4.283, 0.145, 26.508], [-10.609, -2.032, 26.55], [-8.515, 2.301, 26.587], [-3.887, -4.345, 26.596], [-1.808, -0.054, 26.55], [-8.105, -2.27, 26.6], [-5.975, 2.034, 26.616]]}, "structure_relaxed_in_r2scan": {"lattice_angstrom": [[-8.495, 4.248, 0.0], [-4.247, -8.496, 0.0], [4.299, 0.664, 44.611]], "species": ["Si", "Rh", "Rh", "Si", "Si", "Si", "Rh", "Rh", "Si", "Rh", "Rh", "Si", "Rh", "Rh", "Si", "Si", "Si", "Rh", "Si", "Si", "Rh", "Rh", "Si", "Rh", "P", "Rh", "P", "P", "P", "In", "In", "In", "In", "In", "As", "As", "As", "As", "As", "In", "In", "In", "In", "In", "P", "P", "P", "P", "P", "In", "In", "In", "In", "In", "As", "As", "As", "As", "As", "In", "In", "In", "In", "In", "P", "P", "P", "P", "P", "In", "In", "In", "In", "In", "As", "As", "As", "As", "As", "In", "In", "In", "In", "In", "P", "P", "P", "P", "P", "In", "In", "In", "In", "In", "As", "As", "As", "As", "As", "In", "In", "In", "In", "In", "P", "P", "P", "P", "P", "In", "In", "In", "In", "In", "As", "As", "As", "As", "As", "In", "In", "In", "In", "In", "P", "P", "Rh", "Si", "Rh", "Si", "Si", "Rh", "Rh", "Si", "Si", "Rh", "Si", "Rh", "Si", "Si", "Rh", "Rh", "Rh", "Rh", "Rh", "Si", "Rh", "Si", "Si", "Si", "Si", "Si", "Si", "Si", "Rh", "Rh", "Rh", "Rh", "Rh", "Rh", "Rh", "Rh", "Si", "Si", "Si", "Si", "Si", "Si", "Si", "Si", "Rh", "Rh", "Rh", "Rh", "Rh", "Rh", "Rh", "Rh", "Si", "Si", "Si", "Si", "Si", "Si", "Si", "Si", "Rh", "Rh", "Rh", "Rh", "Rh", "Rh", "Rh", "Rh", "Si", "Si", "Si", "Si"], "cartesian_positions_angstrom": [[-5.37, -4.714, -17.206], [-7.16, -2.867, -17.258], [-2.846, -5.02, -17.215], [-3.28, -0.499, -17.138], [-7.533, 1.671, -17.122], [-9.658, -2.593, -17.131], [-0.679, -0.762, -17.092], [-4.937, 1.347, -17.058], [-5.286, -2.125, -15.859], [-6.955, -0.294, -15.829], [-4.724, -6.655, -15.795], [-7.206, -6.284, -15.794], [-2.552, -2.498, -15.763], [-8.953, -4.537, -15.714], [-9.367, -0.069, -15.596], [-11.394, -4.439, -15.56], [-3.574, -4.614, -14.974], [-6.089, -4.219, -14.978], [-7.831, -2.455, -14.933], [-1.632, -0.452, -14.883], [-10.523, -2.162, -14.811], [-4.195, -0.344, -14.825], [-5.906, 1.585, -14.75], [-8.302, 2.08, -14.636], [-4.29, -2.692, -13.81], [-6.535, -6.979, -13.716], [-8.589, -5.816, -13.564], [-4.128, -6.538, -13.399], [-8.892, -1.984, -13.078], [-8.364, 3.724, -12.382], [-8.412, 0.463, -12.399], [-4.14, 0.023, -12.125], [-4.226, -4.461, -11.811], [-8.641, -4.083, -11.679], [-1.974, -0.059, -10.629], [-6.356, 0.041, -10.659], [-10.452, 0.048, -10.542], [-6.392, -4.247, -10.382], [-10.849, -4.291, -10.391], [-6.36, 2.059, -8.943], [-10.626, -2.074, -8.959], [-6.366, -6.468, -8.963], [-6.363, -2.032, -8.968], [-2.14, -2.119, -8.962], [-8.495, -6.372, -7.501], [-8.495, -2.124, -7.501], [-4.247, -6.372, -7.501], [-4.247, -2.124, -7.501], [-8.495, 2.124, -7.501], [-8.495, -4.248, -6.048], [-8.495, 0.0, -6.048], [-4.247, -4.248, -6.048], [-4.247, 0.0, -6.048], [0.0, 0.0, -6.048], [-10.618, -4.248, -4.501], [-10.618, 0.0, -4.501], [-6.371, -4.248, -4.501], [-6.371, 0.0, -4.501], [-2.124, 0.0, -4.501], [-6.371, 2.124, -2.952], [-10.618, -2.124, -2.952], [-6.371, -6.372, -2.952], [-6.371, -2.124, -2.952], [-2.124, -2.124, -2.952], [-8.495, -6.372, -1.5], [-8.495, -2.124, -1.5], [-4.247, -6.372, -1.5], [-4.247, -2.124, -1.5], [-8.495, 2.124, -1.5], [-8.495, -4.248, -0.047], [-8.495, 0.0, -0.047], [-4.247, -4.248, -0.047], [-4.247, 0.0, -0.047], [0.0, 0.0, -0.047], [-10.618, -4.248, 1.5], [-10.618, 0.0, 1.5], [-6.371, -4.248, 1.5], [-6.371, 0.0, 1.5], [-2.124, 0.0, 1.5], [-6.371, 2.124, 3.048], [-10.618, -2.124, 3.048], [-6.371, -6.372, 3.048], [-6.371, -2.124, 3.048], [-2.124, -2.124, 3.048], [-8.495, -6.372, 4.501], [-8.495, -2.124, 4.501], [-4.247, -6.372, 4.501], [-4.247, -2.124, 4.501], [-8.495, 2.124, 4.501], [-8.495, -4.248, 5.954], [-8.495, 0.0, 5.954], [-4.247, -4.248, 5.954], [-4.247, 0.0, 5.954], [0.0, 0.0, 5.954], [-10.618, -4.248, 7.501], [-10.618, 0.0, 7.501], [-6.371, -4.248, 7.501], [-6.371, 0.0, 7.501], [-2.124, 0.0, 7.501], [-6.379, 2.127, 9.05], [-10.597, -2.126, 9.052], [-6.372, -6.37, 9.04], [-6.342, -2.119, 9.057], [-2.117, -2.121, 9.063], [-4.246, -6.307, 10.478], [-8.487, 2.162, 10.519], [-8.465, -2.162, 10.505], [-4.248, 2.062, 10.498], [-4.23, -2.047, 10.549], [-8.406, -0.011, 11.91], [-4.312, -8.403, 11.936], [-8.456, -4.335, 11.926], [-4.238, -4.184, 11.948], [-4.217, 0.036, 12.106], [-10.635, -4.171, 13.407], [-10.546, 0.077, 13.425], [-6.346, -4.345, 13.509], [-6.388, 0.019, 13.626], [-2.071, 0.116, 13.678], [-7.034, 2.275, 14.899], [-10.31, -2.045, 14.94], [-6.758, -2.226, 15.03], [-1.725, -2.121, 15.088], [-6.059, -6.283, 15.409], [-4.214, -2.661, 16.156], [-8.676, -5.951, 16.266], [-8.548, 2.304, 17.235], [-8.201, -2.185, 17.281], [-6.242, -3.951, 17.386], [-3.729, -4.465, 17.428], [-6.171, 1.832, 17.462], [-4.221, 0.232, 17.455], [-10.63, -1.96, 17.492], [-1.678, -0.124, 17.504], [-11.701, -4.079, 18.026], [-4.985, -6.495, 18.083], [-9.571, 0.17, 18.074], [-9.044, -4.315, 18.19], [-5.324, -1.861, 18.215], [-7.377, -6.119, 18.259], [-2.772, -2.211, 18.246], [-7.071, -0.15, 18.297], [-6.86, 2.474, 19.614], [-4.635, -3.97, 19.665], [-8.929, -1.841, 19.679], [-7.154, -3.656, 19.622], [-2.506, 0.326, 19.719], [-0.829, -1.564, 19.652], [-5.058, 0.591, 19.661], [-2.981, -5.82, 19.714], [-5.707, -6.085, 20.498], [-3.613, -1.86, 20.518], [-9.983, -3.971, 20.458], [-7.897, 0.239, 20.525], [-1.914, -3.723, 20.549], [-4.034, -7.926, 20.508], [-6.172, -1.618, 20.577], [-8.304, -5.84, 20.532], [-6.398, -4.144, 21.94], [-4.286, 0.122, 21.939], [-10.653, -2.01, 21.967], [-8.525, 2.255, 21.936], [-3.879, -4.377, 21.989], [-1.746, -0.124, 21.99], [-8.149, -2.267, 21.985], [-6.027, 2.013, 21.962], [-5.337, -1.951, 22.832], [-7.468, -6.191, 22.815], [-9.579, 0.161, 22.822], [-11.713, -4.078, 22.809], [-4.902, -6.472, 22.855], [-2.782, -2.212, 22.858], [-9.163, -4.352, 22.839], [-7.037, -0.081, 22.848], [-4.679, -3.941, 24.246], [-2.561, 0.345, 24.228], [-8.929, -1.837, 24.267], [-6.805, 2.459, 24.258], [-11.431, -1.568, 24.291], [-9.304, 2.688, 24.278], [-7.179, -3.709, 24.287], [-5.067, 0.579, 24.264], [-5.729, -6.108, 25.147], [-3.655, -1.844, 25.091], [-9.97, -3.982, 25.15], [-7.868, 0.269, 25.11], [-1.899, -3.724, 25.139], [-4.047, -7.961, 25.166], [-6.175, -1.618, 25.146], [-8.288, -5.82, 25.168], [-6.373, -4.17, 26.585], [-4.31, 0.125, 26.508], [-10.669, -2.02, 26.57], [-8.525, 2.275, 26.568], [-3.912, -4.372, 26.584], [-1.808, -0.079, 26.55], [-8.121, -2.298, 26.596], [-6.0, 1.982, 26.598]]}}, {"contact_face": "(100)", "contact_strains_percent": [1.4, 1.4], "area_angstrom2": 90.2, "formula": "As25In50P24Rh57Si54", "electron_barrier_eV": -0.09, "hole_barrier_eV": 0.84, "interface_energy_J_per_m2": 1.26, "k_mesh": [4, 4, 1], "largest_force_eV_per_angstrom": 0.079, "relaxation_settled": true, "thickest_mixed_layer_angstrom": 0.0, "contact_atoms": 111, "contact_atoms_over_3.6_angstrom_from_the_semiconductors": 81, "structure_from_the_learned_potential": {"lattice_angstrom": [[-8.495, 4.248, 0.0], [-4.247, -8.496, 0.0], [-0.46, -3.687, 46.302]], "species": ["Si", "Rh", "Rh", "Rh", "Si", "Si", "Rh", "Si", "Si", "Rh", "Rh", "Rh", "Rh", "Si", "Si", "Si", "Si", "Si", "Rh", "Rh", "Rh", "Rh", "P", "P", "P", "P", "In", "In", "In", "In", "In", "As", "As", "As", "As", "As", "In", "In", "In", "In", "In", "P", "P", "P", "P", "P", "In", "In", "In", "In", "In", "As", "As", "As", "As", "As", "In", "In", "In", "In", "In", "P", "P", "P", "P", "P", "In", "In", "In", "In", "In", "As", "As", "As", "As", "As", "In", "In", "In", "In", "In", "P", "P", "P", "P", "P", "In", "In", "In", "In", "In", "As", "As", "As", "As", "As", "In", "In", "In", "In", "In", "P", "P", "P", "P", "P", "In", "In", "In", "In", "In", "As", "As", "As", "As", "As", "In", "In", "In", "In", "In", "Rh", "Rh", "Rh", "Rh", "Si", "Si", "Si", "Rh", "Si", "Si", "Si", "Si", "Rh", "Si", "Rh", "Rh", "Rh", "Si", "Rh", "Rh", "Rh", "Rh", "Si", "Si", "Si", "Si", "Si", "Si", "Si", "Rh", "Rh", "Rh", "Rh", "Rh", "Rh", "Rh", "Rh", "Si", "Si", "Si", "Si", "Si", "Si", "Si", "Si", "Rh", "Rh", "Rh", "Rh", "Rh", "Rh", "Rh", "Rh", "Si", "Si", "Si", "Si", "Si", "Si", "Si", "Si", "Rh", "Rh", "Rh", "Rh", "Rh", "Rh", "Rh", "Rh", "Si", "Si", "Si", "Si", "Si", "Si", "Si", "Si", "Rh", "Rh", "Rh", "Rh", "Rh", "Rh", "Rh", "Rh", "Si", "Si", "Si", "Si"], "cartesian_positions_angstrom": [[-3.185, -5.626, -16.798], [-9.307, -5.152, -16.799], [-7.156, -0.934, -16.771], [-2.881, -3.029, -16.791], [-7.433, -3.439, -16.751], [-0.981, -1.475, -16.714], [-4.988, -7.208, -16.738], [-5.417, 0.888, -16.682], [-3.489, -0.95, -15.439], [-9.889, -0.874, -15.366], [-3.285, 1.476, -15.385], [-5.343, -2.83, -15.352], [-7.657, 3.585, -15.312], [-10.084, -3.323, -15.268], [-5.729, -5.259, -15.233], [-3.311, -4.005, -14.604], [-1.271, 0.33, -14.59], [-7.292, -1.681, -14.554], [-5.527, -0.109, -14.51], [-7.833, -4.234, -14.5], [-1.702, -2.04, -14.369], [-3.847, -6.351, -14.232], [-6.668, 1.928, -14.027], [-4.523, 2.184, -13.547], [-9.094, -2.216, -13.398], [-3.942, -2.154, -13.296], [-8.696, 0.804, -12.481], [-4.153, -7.959, -12.096], [-4.139, -4.715, -11.978], [-8.436, -4.274, -11.787], [-4.326, 0.156, -11.808], [-6.624, 0.012, -10.616], [-2.035, 0.014, -10.543], [-10.491, -0.01, -10.548], [-10.668, -4.301, -10.45], [-6.235, -4.261, -10.44], [-6.39, 2.021, -8.94], [-10.596, -2.107, -8.95], [-6.37, -6.408, -8.914], [-6.374, -2.045, -8.967], [-2.129, -2.158, -8.972], [-8.495, -6.372, -7.501], [-8.495, -2.124, -7.501], [-4.247, -6.372, -7.501], [-4.247, -2.124, -7.501], [-8.495, 2.124, -7.501], [-8.495, -4.248, -6.048], [-8.495, 0.0, -6.048], [-4.247, -4.248, -6.048], [-4.247, 0.0, -6.048], [0.0, 0.0, -6.048], [-10.618, -4.248, -4.501], [-10.618, 0.0, -4.501], [-6.371, -4.248, -4.501], [-6.371, 0.0, -4.501], [-2.124, 0.0, -4.501], [-6.371, 2.124, -2.952], [-10.618, -2.124, -2.952], [-6.371, -6.372, -2.952], [-6.371, -2.124, -2.952], [-2.124, -2.124, -2.952], [-8.495, -6.372, -1.5], [-8.495, -2.124, -1.5], [-4.247, -6.372, -1.5], [-4.247, -2.124, -1.5], [-8.495, 2.124, -1.5], [-8.495, -4.248, -0.047], [-8.495, 0.0, -0.047], [-4.247, -4.248, -0.047], [-4.247, 0.0, -0.047], [0.0, 0.0, -0.047], [-10.618, -4.248, 1.5], [-10.618, 0.0, 1.5], [-6.371, -4.248, 1.5], [-6.371, 0.0, 1.5], [-2.124, 0.0, 1.5], [-6.371, 2.124, 3.048], [-10.618, -2.124, 3.048], [-6.371, -6.372, 3.048], [-6.371, -2.124, 3.048], [-2.124, -2.124, 3.048], [-8.495, -6.372, 4.501], [-8.495, -2.124, 4.501], [-4.247, -6.372, 4.501], [-4.247, -2.124, 4.501], [-8.495, 2.124, 4.501], [-8.495, -4.248, 5.954], [-8.495, 0.0, 5.954], [-4.247, -4.248, 5.954], [-4.247, 0.0, 5.954], [0.0, 0.0, 5.954], [-10.618, -4.248, 7.501], [-10.618, 0.0, 7.501], [-6.371, -4.248, 7.501], [-6.371, 0.0, 7.501], [-2.124, 0.0, 7.501], [-6.38, 2.12, 9.037], [-10.629, -2.118, 9.021], [-6.394, -6.372, 9.049], [-6.364, -2.13, 9.042], [-2.114, -2.118, 9.058], [-4.247, -6.362, 10.472], [-8.511, -2.162, 10.478], [-4.249, -2.077, 10.517], [-8.473, 2.041, 10.521], [-8.524, -6.335, 10.533], [-12.636, -4.267, 11.852], [-4.23, -4.233, 11.908], [-4.406, 0.057, 11.984], [-8.476, -0.105, 11.98], [-8.549, -4.22, 12.003], [-2.082, -0.024, 13.313], [-6.358, -4.088, 13.474], [-10.623, -0.132, 13.52], [-6.449, -0.057, 13.695], [-10.683, -4.31, 13.669], [-6.055, -6.316, 14.717], [-2.346, -2.139, 14.863], [-7.376, 2.028, 15.107], [-10.851, -2.168, 15.249], [-5.843, -2.183, 15.288], [-0.331, -0.012, 15.648], [-3.756, -2.298, 17.091], [-10.046, -4.385, 17.094], [-7.878, -0.148, 17.162], [-8.272, -2.68, 17.172], [-1.952, -0.498, 17.214], [-4.086, -4.767, 17.223], [-5.86, -6.444, 17.278], [-6.017, 1.48, 17.331], [-12.239, -3.382, 17.777], [-7.95, -5.381, 17.846], [-10.086, 0.923, 17.859], [-10.421, -1.601, 17.897], [-5.805, -1.135, 17.981], [-8.255, 2.59, 18.024], [-6.151, -3.663, 18.044], [-3.965, 0.486, 18.13], [-9.724, -3.569, 19.368], [-3.545, -3.948, 19.421], [-7.882, -1.848, 19.434], [-5.665, 2.44, 19.452], [-1.405, 0.286, 19.461], [-7.606, 0.678, 19.414], [-3.302, -1.472, 19.429], [-5.448, -5.635, 19.482], [-5.776, -2.863, 20.294], [-9.999, -0.782, 20.253], [-3.614, 1.378, 20.326], [-7.863, 3.465, 20.265], [-11.838, -2.438, 20.316], [-7.618, -4.559, 20.354], [-9.738, 1.798, 20.357], [-5.536, -0.31, 20.375], [-3.817, -2.232, 21.698], [-8.07, -0.112, 21.706], [-5.905, -6.458, 21.719], [-10.187, -4.338, 21.698], [-4.007, -4.739, 21.738], [-8.284, -2.617, 21.746], [-1.89, -0.496, 21.746], [-6.146, 1.648, 21.745], [-10.081, 0.962, 22.603], [-5.841, -1.162, 22.616], [-12.206, -3.271, 22.586], [-7.956, -5.391, 22.606], [-6.088, -3.749, 22.672], [-10.339, -1.625, 22.667], [-3.954, 0.496, 22.66], [-8.201, 2.615, 22.669], [-3.519, -3.941, 23.991], [-7.771, -1.818, 23.995], [-1.394, 0.309, 23.985], [-5.626, 2.442, 23.985], [-5.439, -5.688, 24.055], [-9.702, -3.57, 24.056], [-3.329, -1.45, 24.042], [-7.577, 0.673, 24.041], [-5.76, -2.897, 24.93], [-10.003, -0.768, 24.918], [-3.624, 1.356, 24.916], [-7.87, 3.487, 24.908], [-11.878, -2.425, 24.964], [-7.62, -4.526, 24.993], [-9.763, 1.84, 24.966], [-5.51, -0.28, 24.97], [-3.839, -2.237, 26.284], [-8.072, -0.099, 26.283], [-5.935, -6.485, 26.289], [-10.185, -4.364, 26.303], [-3.999, -4.724, 26.364], [-8.273, -2.602, 26.363], [-1.886, -0.472, 26.358], [-6.134, 1.649, 26.356], [-10.055, 0.956, 27.226], [-5.841, -1.172, 27.228], [-12.203, -3.305, 27.217], [-7.963, -5.42, 27.232], [-6.056, -3.756, 27.316], [-10.334, -1.637, 27.237], [-3.952, 0.506, 27.254], [-8.215, 2.632, 27.237], [-3.452, -3.921, 28.591], [-7.818, -1.816, 28.574], [-1.433, 0.32, 28.62], [-5.676, 2.398, 28.601], [-5.438, -5.703, 28.657], [-9.659, -3.576, 28.767], [-3.344, -1.445, 28.651], [-7.607, 0.651, 28.693]]}, "structure_relaxed_in_r2scan": {"lattice_angstrom": [[-8.495, 4.248, 0.0], [-4.247, -8.496, 0.0], [-0.572, -3.728, 46.257]], "species": ["Si", "Rh", "Rh", "Rh", "Si", "Si", "Rh", "Si", "Si", "Rh", "Rh", "Rh", "Rh", "Si", "Si", "Si", "Si", "Si", "Rh", "Rh", "Rh", "Rh", "P", "P", "P", "P", "In", "In", "In", "In", "In", "As", "As", "As", "As", "As", "In", "In", "In", "In", "In", "P", "P", "P", "P", "P", "In", "In", "In", "In", "In", "As", "As", "As", "As", "As", "In", "In", "In", "In", "In", "P", "P", "P", "P", "P", "In", "In", "In", "In", "In", "As", "As", "As", "As", "As", "In", "In", "In", "In", "In", "P", "P", "P", "P", "P", "In", "In", "In", "In", "In", "As", "As", "As", "As", "As", "In", "In", "In", "In", "In", "P", "P", "P", "P", "P", "In", "In", "In", "In", "In", "As", "As", "As", "As", "As", "In", "In", "In", "In", "In", "Rh", "Rh", "Rh", "Rh", "Si", "Si", "Si", "Rh", "Si", "Si", "Si", "Si", "Rh", "Si", "Rh", "Rh", "Rh", "Si", "Rh", "Rh", "Rh", "Rh", "Si", "Si", "Si", "Si", "Si", "Si", "Si", "Rh", "Rh", "Rh", "Rh", "Rh", "Rh", "Rh", "Rh", "Si", "Si", "Si", "Si", "Si", "Si", "Si", "Si", "Rh", "Rh", "Rh", "Rh", "Rh", "Rh", "Rh", "Rh", "Si", "Si", "Si", "Si", "Si", "Si", "Si", "Si", "Rh", "Rh", "Rh", "Rh", "Rh", "Rh", "Rh", "Rh", "Si", "Si", "Si", "Si", "Si", "Si", "Si", "Si", "Rh", "Rh", "Rh", "Rh", "Rh", "Rh", "Rh", "Rh", "Si", "Si", "Si", "Si"], "cartesian_positions_angstrom": [[-3.096, -5.573, -16.772], [-9.229, -5.112, -16.762], [-7.06, -0.858, -16.773], [-2.782, -3.023, -16.758], [-7.357, -3.383, -16.732], [-0.919, -1.401, -16.687], [-4.919, -7.168, -16.721], [-5.326, 0.924, -16.679], [-3.45, -0.927, -15.396], [-9.806, -0.801, -15.251], [-3.261, 1.525, -15.354], [-5.301, -2.74, -15.363], [-7.616, 3.644, -15.26], [-10.018, -3.266, -15.263], [-5.677, -5.178, -15.208], [-3.283, -3.937, -14.589], [-1.269, 0.425, -14.594], [-7.231, -1.591, -14.555], [-5.482, -0.04, -14.448], [-7.763, -4.202, -14.458], [-1.604, -1.92, -14.349], [-3.811, -6.3, -14.231], [-6.647, 1.958, -14.054], [-4.524, 2.253, -13.534], [-9.002, -2.211, -13.383], [-3.861, -2.16, -13.244], [-8.709, 0.742, -12.505], [-4.142, -8.086, -12.202], [-4.101, -4.74, -11.997], [-8.393, -4.295, -11.762], [-4.365, 0.171, -11.823], [-6.661, -0.0, -10.608], [-2.047, 0.026, -10.577], [-10.474, -0.02, -10.517], [-10.662, -4.306, -10.48], [-6.189, -4.258, -10.43], [-6.394, 2.025, -8.951], [-10.599, -2.13, -8.958], [-6.367, -6.416, -8.928], [-6.37, -2.056, -8.962], [-2.131, -2.132, -8.996], [-8.495, -6.372, -7.501], [-8.495, -2.124, -7.501], [-4.247, -6.372, -7.501], [-4.247, -2.124, -7.501], [-8.495, 2.124, -7.501], [-8.495, -4.248, -6.048], [-8.495, 0.0, -6.048], [-4.247, -4.248, -6.048], [-4.247, 0.0, -6.048], [0.0, 0.0, -6.048], [-10.618, -4.248, -4.501], [-10.618, 0.0, -4.501], [-6.371, -4.248, -4.501], [-6.371, 0.0, -4.501], [-2.124, 0.0, -4.501], [-6.371, 2.124, -2.952], [-10.618, -2.124, -2.952], [-6.371, -6.372, -2.952], [-6.371, -2.124, -2.952], [-2.124, -2.124, -2.952], [-8.495, -6.372, -1.5], [-8.495, -2.124, -1.5], [-4.247, -6.372, -1.5], [-4.247, -2.124, -1.5], [-8.495, 2.124, -1.5], [-8.495, -4.248, -0.047], [-8.495, 0.0, -0.047], [-4.247, -4.248, -0.047], [-4.247, 0.0, -0.047], [0.0, 0.0, -0.047], [-10.618, -4.248, 1.5], [-10.618, 0.0, 1.5], [-6.371, -4.248, 1.5], [-6.371, 0.0, 1.5], [-2.124, 0.0, 1.5], [-6.371, 2.124, 3.048], [-10.618, -2.124, 3.048], [-6.371, -6.372, 3.048], [-6.371, -2.124, 3.048], [-2.124, -2.124, 3.048], [-8.495, -6.372, 4.501], [-8.495, -2.124, 4.501], [-4.247, -6.372, 4.501], [-4.247, -2.124, 4.501], [-8.495, 2.124, 4.501], [-8.495, -4.248, 5.954], [-8.495, 0.0, 5.954], [-4.247, -4.248, 5.954], [-4.247, 0.0, 5.954], [0.0, 0.0, 5.954], [-10.618, -4.248, 7.501], [-10.618, 0.0, 7.501], [-6.371, -4.248, 7.501], [-6.371, 0.0, 7.501], [-2.124, 0.0, 7.501], [-6.358, 2.121, 9.051], [-10.605, -2.12, 9.028], [-6.377, -6.375, 9.059], [-6.343, -2.132, 9.056], [-2.083, -2.116, 9.073], [-4.226, -6.374, 10.471], [-8.495, -2.17, 10.48], [-4.219, -2.074, 10.522], [-8.443, 2.079, 10.54], [-8.498, -6.342, 10.542], [-12.6, -4.24, 11.934], [-4.214, -4.243, 11.9], [-4.383, 0.054, 12.014], [-8.413, -0.098, 11.965], [-8.554, -4.228, 12.03], [-2.058, -0.019, 13.372], [-6.342, -4.049, 13.437], [-10.583, -0.123, 13.459], [-6.419, -0.051, 13.697], [-10.627, -4.357, 13.75], [-6.148, -6.254, 14.732], [-2.389, -2.198, 14.891], [-7.558, 1.946, 15.104], [-10.542, -2.138, 15.227], [-6.006, -2.193, 15.36], [-0.49, -0.102, 15.593], [-3.828, -2.31, 17.103], [-10.104, -4.45, 17.094], [-7.912, -0.095, 17.169], [-8.281, -2.721, 17.111], [-2.024, -0.524, 17.221], [-4.109, -4.778, 17.231], [-5.88, -6.482, 17.253], [-6.073, 1.484, 17.344], [-12.278, -3.366, 17.745], [-7.982, -5.4, 17.83], [-10.147, 0.937, 17.843], [-10.459, -1.638, 17.867], [-5.838, -1.126, 17.972], [-8.327, 2.654, 17.981], [-6.175, -3.734, 18.069], [-3.996, 0.508, 18.114], [-9.751, -3.565, 19.36], [-3.58, -3.938, 19.433], [-7.909, -1.833, 19.385], [-5.738, 2.442, 19.461], [-1.465, 0.305, 19.46], [-7.638, 0.702, 19.419], [-3.354, -1.463, 19.441], [-5.471, -5.653, 19.481], [-5.8, -2.847, 20.274], [-10.02, -0.778, 20.227], [-3.645, 1.405, 20.303], [-7.899, 3.491, 20.249], [-11.874, -2.461, 20.287], [-7.666, -4.547, 20.318], [-9.754, 1.793, 20.315], [-5.559, -0.318, 20.34], [-3.808, -2.212, 21.723], [-8.063, -0.107, 21.71], [-5.92, -6.44, 21.729], [-10.18, -4.328, 21.715], [-4.038, -4.725, 21.741], [-8.306, -2.598, 21.743], [-1.932, -0.48, 21.752], [-6.178, 1.655, 21.754], [-10.12, 0.966, 22.578], [-5.877, -1.158, 22.598], [-12.243, -3.272, 22.567], [-8.006, -5.385, 22.589], [-6.147, -3.702, 22.618], [-10.393, -1.584, 22.609], [-4.016, 0.552, 22.618], [-8.262, 2.656, 22.617], [-3.598, -3.938, 24.015], [-7.852, -1.815, 24.021], [-1.473, 0.317, 24.013], [-5.726, 2.442, 24.018], [-5.481, -5.669, 24.054], [-9.739, -3.558, 24.054], [-3.363, -1.431, 24.044], [-7.616, 0.688, 24.045], [-5.784, -2.885, 24.897], [-10.03, -0.762, 24.892], [-3.654, 1.374, 24.893], [-7.898, 3.496, 24.888], [-11.885, -2.456, 24.917], [-7.635, -4.562, 24.941], [-9.77, 1.806, 24.922], [-5.515, -0.317, 24.93], [-3.826, -2.218, 26.323], [-8.066, -0.087, 26.314], [-5.927, -6.462, 26.325], [-10.164, -4.346, 26.342], [-4.038, -4.721, 26.347], [-8.304, -2.598, 26.366], [-1.929, -0.471, 26.35], [-6.171, 1.657, 26.359], [-10.102, 0.97, 27.199], [-5.88, -1.147, 27.202], [-12.236, -3.29, 27.182], [-8.013, -5.4, 27.206], [-6.114, -3.699, 27.27], [-10.39, -1.592, 27.218], [-4.02, 0.568, 27.223], [-8.261, 2.672, 27.206], [-3.519, -3.928, 28.602], [-7.851, -1.798, 28.592], [-1.484, 0.307, 28.622], [-5.748, 2.408, 28.656], [-5.442, -5.676, 28.632], [-9.697, -3.559, 28.772], [-3.384, -1.411, 28.645], [-7.643, 0.668, 28.684]]}}], "notes_on_the_results": {"notes": ["at electron barriers under 0.10 eV the Fermi level is inside r²SCAN's own conduction band, whose electrons may hold the barrier up", "the search could add or remove atoms at the chemical potentials given, as if from a reservoir, and the interface energy includes what that gained; had the two crystals been their only source, with pure elements left over or the alloy's proportions shifted, the same cells would give 1.40 J/m², or less if those elements reacted in turn", "along (001) this ordered alloy is a stack of pure planes, and the search tried only three of each face's four endings, so which parent compound's layer meets the contact, and a surplus of up to a plane, may come from that limit or from only a slight preference"]}, "run_times": ["structure search with the learned potential PET-MAD, 2 runs (198 to 210 atoms): 787 to 797 s each on 16 vCPUs (Intel Xeon).", "r²SCAN relaxation in our DFT code (198 atoms): 504 s on 16 vCPUs (AMD EPYC).", "r²SCAN single point in our DFT code (198 atoms): 613 s on 60 vCPUs (AMD EPYC).", "r²SCAN relaxation in our DFT code (210 atoms): 915 s on 60 vCPUs (Intel Xeon).", "r²SCAN single point in our DFT code (210 atoms): 641 s on 60 vCPUs (Intel Xeon)."]}